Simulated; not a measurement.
{"formula": "Sc2Hf3Si4", "space_group": "P2_1/c", "property": "plasma frequency and Fermi velocity", "method": {"name": "r²SCAN", "program": "The DFT code and BoltzTraP2 26.3.1", "known_error": "In our tests on 28 metals, its plasma frequencies missed the measured ones by 13% in the median and were mostly too high, most of all in the magnets Fe and FeSn, at 1.7 and 2.6 times the measured."}, "notes": ["BoltzTraP2 interpolated the bands from 488 irreducible k-points. The sums over the Fermi surface are at 300 K, without spin–orbit coupling. The plasma frequency is Drude's, unscreened. All electrons are taken to have one mean free path λ, which isn't calculated. Correlations that make electrons heavier are left out."], "structure": {"cell": {"a": 7.1, "b": 7.111, "c": 6.877, "beta": 108.16}, "sites": [["Sc", "4e", 0.3083, 0.1731, 0.4271], ["Hf", "2a", 0, 0, 0], ["Hf", "4e", 0.2501, 0.6826, 0.2519], ["Si", "4e", 0.0151, 0.1246, 0.6292], ["Si", "4e", 0.4188, 0.5261, 0.6344]], "relaxed_in": "r²SCAN", "starting_structure": "a calculated one from the Alexandria database"}, "values": {"plasma_frequency_eV": 2.33, "rms_fermi_velocity_1e5_m_per_s": 2.56, "resistivity_times_mean_free_path_1e-16_ohm_m2": 24.6, "lowest_plasma_frequency_eV": 2.16, "highest_plasma_frequency_eV": 2.47, "resistivity_times_mean_free_path_along_best_axis_1e-16_ohm_m2": 22.5, "resistivity_times_mean_free_path_along_worst_axis_1e-16_ohm_m2": 27.8}, "ground_state": {"method": "r²SCAN", "program": "dft", "energy_above_hull_meV_per_atom": 16, "magnetic_order": "none"}, "notes_on_the_results": {"notes": ["The plasma frequency is 2.47 eV along b, 2.36 normal to the ab plane and 2.16 along a, with a root mean square of 2.33. On their own k-mesh, these sums have 0.58 states per eV and atom at the Fermi level.", "The resistivity times λ is 22.5 × 10⁻¹⁶ Ω m² along b, 24.0 at 17° from [101] and 27.8 at 15° from [10−1], with a harmonic mean of 24.6."]}, "run_times": {"this_property": ["r²SCAN single point with band energies, 5 runs (18 atoms, 150 k-points): from 20 s (bands at 75 k-points) to 57 s (bands at 488 k-points) on 16 vCPUs, summing to 3.3 min.", "BoltzTraP2, band interpolation and Boltzmann transport, 3 runs (18 atoms, 9 bands): from 3 s (75 irreducible k-points) to 4 s (488 irreducible k-points) on 4 vCPUs (AMD EPYC), summing to 10 s.", "Together these used 53 vCPU-minutes."]}}